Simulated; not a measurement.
{"fragment": "Al(iPr-amd)(C2H5)", "formula": "AlC10H22N2", "abbreviations": {"iPr-amd": "N,N'-diisopropylacetamidinate, C8H17N2"}, "face": "NiAl(110)", "about": "Part of a network of reactions for the thermal atomic layer deposition of NiAl on itself. The slab was cut from the crystal at rev-vdW-DF2's lattice (a = 2.881 Å), and is 6.2 Å thick, with its lowest 50% of atoms held and Al and Ni outermost. In rev-vdW-DF2 it had the lowest surface energy of 8 endings of 5 low-index faces that aren't polar, each in its smallest cell, at chemical potentials midway between those of the film's equilibria with its two neighbouring solids. In rev-vdW-DF2's tests of this slab with Cl, CO and an adatom, a finer k-mesh than the energies' moved an energy of adsorption by up to 0.02 eV (1.2%), a wider cell (where the site was the same) by 0.01 eV (1.1%), and more held layers by 0.04 eV (2.9%), where the percentages are of those energies' mean size.", "method": "Plane-wave PAW DFT. rev-vdW-DF2 made the structures and vibrations, from starts that learned potentials proposed, and r²SCAN+rVV10, optB88-vdW and RPBE are single points on those structures. optB88-vdW is close kin to rev-vdW-DF2, so their agreement shows little, and RPBE has no dispersion, so it binds large fragments too weakly. A star marks what is adsorbed. Each fragment is alone in its cell on a clean face, where a film that grows is crowded and rough. Energies are electronic, with no zero-point energy unless they say so. The slab is Al56Ni56, with its lowest 56 atoms held, in a cell of 1.64 nm² by 25 Å, with a dipole correction. Its k-mesh is 2×2 shifted for structures and 3×3 for energies, which are extrapolated from a Gaussian smearing of 0.2 eV. Each energy had a search for lower electronic states. rev-vdW-DF2's also tested for a magnet, and the other methods have spin only where it found one. Free molecules and solids were relaxed in rev-vdW-DF2 too, in cells and meshes of their own, and each method has one cutoff for them and the slab. Atoms count as bonded within 1.22 times the sum of their covalent radii plus 0.1 Å, and hollows of different stacking aren't told apart. Wavenumbers are with the slab held still, so by the reduced mass the stretch of a bond to one of its atoms is too low, by up to about half where that atom is much the lighter.", "search": "The learned potential PET-MAD relaxed 112 starts, which were made by docking it at random sites. It then tried 96 changes to the lowest. Another learned potential relaxed 144 more starts. DFT relaxed 4 of the proposed structures.", "known_errors": ["Against 9 binding energies of H, O and small molecules on Ru, Rh and Ir, derived from measurements, the mean absolute error was 0.33 eV (29% of the mean size) in rev-vdW-DF2, 0.49 (43%) in r²SCAN+rVV10, 0.33 (29%) in optB88-vdW and 0.29 (25%) in RPBE. In rev-vdW-DF2, all of them were too strong. RPBE's error is mostly that of NH₃ and two alkanes, which it binds too weakly or not at all. In rev-vdW-DF2, 7 differences between them of over 0.2 eV (0.61 on average) were 25% off, and 100% had the right sign. So rev-vdW-DF2 missed our pass mark (0.2 eV and 25%, with differences under 50% off and 85% right in sign). Trends between faces are barely tested. No measured case had a halogen, a precursor or a large ligand, or was on Mo or a compound.", "In all 26 whole reactions that were checked against tabulated enthalpies (of metal halides, carbonyls and RuO₄), all four methods put the way from the gaseous precursor to the film too far uphill, by a mean 1.6 to 1.9 eV a molecule (47% to 57% of the mean size). Their spread doesn't show this error, and how it's shared among the steps is unknown.", "A random 75 early fragments were searched again, about three times as hard and from another seed. In rev-vdW-DF2 that found a state over 0.1 eV lower (3% of a mean formation energy) in 6 of them, by at most 0.8 eV. The larger ones among them had had about 50 to 65 starts on PET-MAD, where later ones have 112."], "formation_energy_eV": {"reaction": "Al(solid) + 10 CH4(g) + 2 NH3(g) → Al(iPr-amd)(C2H5)* + 12 H2(g)", "rev-vdW-DF2": 5.4, "r²SCAN+rVV10": 6.28, "optB88-vdW": 5.0, "RPBE": 9.18, "range": "4.18 eV, 65% of their mean size (1.28 eV without RPBE)", "signs": "agree"}, "in_rev-vdW-DF2": {"bonded": "Al to 1 Al and 1 Ni; N to 1 Al", "bonds_to_the_slab_Å": {"Al1–Ni(s)": [2.37], "Al1–Al(s)": [2.96], "N25–Al(s)": [2.17]}, "own_bonds_Å": {"Al1–C2": 1.99, "C2–C5": 1.53, "Al1–C13": 2.46, "C9–C13": 1.49, "Al1–N14": 1.99, "C13–N14": 1.31, "N14–C15": 1.47, "C15–C17": 1.52, "C15–C21": 1.53, "Al1–N25": 2.04, "C13–N25": 1.4, "N25–C26": 1.5, "C26–C28": 1.53, "C26–C32": 1.53}, "bader_charge_e": 0.4, "bader_charges_e": {"Al1": 2.13, "C2": -0.65, "C5": 0.02, "C9": 0.01, "C13": 0.94, "N14": -1.33, "C15": 0.34, "C17": 0.01, "C21": 0.03, "N25": -1.43, "C26": 0.32, "C28": 0.02, "C32": 0.0}, "work_function_eV": {"clean": 4.87, "with_it": 3.84}, "d_band_centre_of_the_bonded_atoms_when_clean_eV": -1.54, "largest_move_of_a_slab_atom_Å": 0.3, "wavenumbers_cm-1": "29 46 56 69 76 90 93 109 114 121 129 140 177 186 206 211 219 229 236 250 270 279 286 290 315 361 381 400 426 447 488 560 567 590 623 663 765 824 863 897 900 906 912 922 932 934 975 996 1010 1046 1101 1109 1114 1138 1149 1162 1163 1211 1248 1286 1303 1315 1340 1347 1349 1357 1364 1368 1371 1392 1403 1415 1426 1427 1430 1432 1435 1447 1448 1448 1452 1457 1541 2867 2877 2889 2901 2907 2910 2923 2940 2943 2948 2952 2968 2977 2985 3000 3005 3011 3013 3019 3032 3038 3043", "poses_and_their_eV_above_it_on_the_structures_mesh": [["Al to 1 Al and 1 Ni; N to 1 Al", 0.0], ["Al to 1 Al and 1 Ni; N to 1 Al", 0.02], ["Al to 1 Ni", 0.09]], "structure_Å": "Al1 0.00 0.00 2.19; C2 0.96 -1.11 3.54; H3 0.52 -2.12 3.44; H4 0.62 -0.74 4.52; C5 2.49 -1.22 3.51; H6 2.85 -1.71 2.59; H7 2.88 -1.82 4.35; H8 2.99 -0.23 3.54; C9 -2.33 2.92 3.46; H10 -3.38 2.58 3.45; H11 -2.23 3.76 2.75; H12 -2.09 3.30 4.46; C13 -1.41 1.82 3.05; N14 -1.69 0.54 3.10; C15 -2.92 -0.04 3.65; H16 -3.79 0.40 3.13; C17 -2.91 -1.55 3.40; H18 -2.08 -2.02 3.96; H19 -2.79 -1.78 2.33; H20 -3.85 -2.01 3.74; C21 -3.03 0.23 5.16; H22 -2.15 -0.18 5.67; H23 -3.10 1.30 5.39; H24 -3.93 -0.26 5.56; N25 -0.16 2.02 2.45; C26 0.83 2.91 3.14; H27 1.71 2.86 2.47; C28 1.23 2.35 4.50; H29 1.99 3.00 4.96; H30 0.36 2.32 5.19; H31 1.65 1.34 4.42; C32 0.42 4.39 3.26; H33 1.32 4.99 3.45; H34 -0.28 4.56 4.09; H35 -0.03 4.76 2.33; Al(s) -0.23 2.25 0.29; Ni(s) -0.19 -0.26 -0.16"}, "run_times": ["a search for a fragment's poses with the learned potential PET-MAD (147 atoms): 1,256 s on 16 vCPUs (AMD EPYC).", "relaxations with a learned potential, and not DFT (147 atoms): 37 s on one shared H100.", "rev-vdW-DF2 relaxation of a slab, 5 runs (112 to 147 atoms): 39 to 377 s each on 16 vCPUs (AMD EPYC).", "rev-vdW-DF2 single point on a slab, with a search for lower electronic states, 3 runs (112 to 147 atoms): 30 to 368 s each on 16 vCPUs (AMD EPYC).", "r²SCAN+rVV10 single point on a slab, with a search for lower electronic states, 2 runs (112 to 147 atoms): 181 to 797 s each on 16 vCPUs (AMD EPYC, Intel Xeon).", "optB88-vdW single point on a slab, with a search for lower electronic states, 2 runs (112 to 147 atoms): 49 to 104 s each on 16 vCPUs (AMD EPYC).", "RPBE single point on a slab, with a search for lower electronic states, 2 runs (112 to 147 atoms): 39 to 62 s each on 16 vCPUs (AMD EPYC).", "rev-vdW-DF2 force constants of an adsorbate by finite differences in the DFT code, 6 runs (147 atoms): 821 to 1,158 s each on 16 vCPUs (AMD EPYC, Intel Xeon)."]}